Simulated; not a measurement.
{"material": "amorphous In₆₈Ge₁₉Zn₁₃ oxide", "nominal_atomic_percent": {"Ge": 7.51, "In": 26.88, "O": 60.47, "Zn": 5.14}, "how_its_cells_were_made": "The learned potential PET-MAD-S 1.6 cooled 6 melts of about 98 atoms (starting temperature 3000 to 3500 K) at 67 to 77 K/ps, with its pressure corrected to DFT's, to 45% of their starting temperature, and then to 300 K in a few ps. VASP, in r²SCAN+rVV10 without spin, then relaxed each glass's atoms and volume at 0 K. Springs kept the hot anions from pairing. So fast a quench leaves more disorder than a real glass has, and the composition may really crystallise or unmix.", "cell": "Number 4 of 6. One cell's values scatter about the glass's.", "atoms_in_the_cell": {"Ge": 7, "In": 26, "O": 58, "Zn": 5}, "structure": {"method": "A learned potential's quench, last relaxed in r²SCAN+rVV10 by our DFT code.", "cubic_cell_side_angstrom": 10.765, "positions_angstrom": {"Ge": [[3.38, 5.37, 5.6], [9.51, 7.93, 1.36], [2.13, 10.51, 3.52], [2.17, 5.35, 8.54], [7.12, 10.05, 6.02], [9.47, 6.45, 6.83], [2.4, 2.54, 5.43]], "In": [[2.88, 10.29, 0.45], [10.25, 9.49, 5.43], [7.53, 1.55, 9.25], [7.58, 7.44, 4.11], [5.48, 2.0, 1.68], [4.5, 1.53, 7.62], [8.45, 9.17, 8.85], [10.42, 0.35, 0.48], [6.74, 9.33, 0.98], [2.77, 8.82, 6.52], [5.88, 6.9, 6.91], [9.87, 2.42, 5.86], [7.54, 6.27, 9.78], [7.49, 3.96, 7.12], [2.39, 7.59, 3.16], [0.51, 2.54, 2.71], [10.05, 3.56, 9.03], [10.35, 5.51, 3.77], [5.14, 9.41, 8.71], [0.61, 8.04, 9.36], [3.97, 7.16, 0.04], [5.18, 9.78, 3.81], [5.21, 4.09, 9.63], [6.29, 3.88, 4.11], [8.21, 0.63, 3.39], [8.44, 3.28, 1.12]], "O": [[8.92, 2.32, 7.72], [6.75, 7.97, 8.61], [7.22, 10.44, 10.0], [10.01, 4.32, 1.98], [6.06, 8.62, 5.56], [0.91, 9.58, 7.05], [1.42, 0.86, 10.01], [4.77, 3.72, 2.68], [9.64, 4.74, 7.21], [6.39, 5.29, 8.25], [1.35, 0.24, 1.92], [2.64, 4.15, 4.55], [7.27, 2.54, 2.74], [3.34, 9.46, 2.52], [7.83, 6.46, 6.09], [2.3, 8.44, 10.52], [9.35, 7.15, 2.91], [1.22, 2.06, 6.68], [3.79, 6.45, 2.02], [7.09, 5.59, 3.29], [8.64, 9.9, 6.93], [1.33, 5.91, 2.71], [10.73, 7.07, 0.42], [2.93, 7.02, 5.16], [9.43, 7.25, 8.4], [5.14, 5.32, 5.58], [4.87, 9.06, 10.75], [9.26, 9.65, 1.63], [9.6, 1.54, 2.04], [6.56, 0.48, 4.85], [3.65, 2.84, 9.08], [0.07, 3.63, 4.51], [4.17, 7.83, 7.67], [3.39, 10.16, 4.93], [10.24, 9.7, 9.68], [4.07, 2.27, 5.79], [8.67, 4.63, 10.18], [3.89, 1.26, 0.7], [6.16, 10.73, 7.45], [9.35, 1.99, 10.29], [6.18, 2.66, 8.13], [7.88, 3.31, 5.29], [1.99, 1.53, 3.98], [6.13, 8.17, 2.69], [10.39, 7.02, 5.47], [2.75, 4.63, 7.06], [6.29, 0.1, 2.27], [1.01, 4.49, 9.59], [3.5, 5.53, 9.64], [9.89, 0.72, 4.73], [5.78, 5.86, 0.15], [3.4, 10.55, 8.08], [8.05, 7.79, 0.33], [6.55, 2.81, 0.04], [1.46, 6.83, 7.97], [1.08, 9.14, 4.02], [1.82, 3.51, 1.33], [8.33, 9.36, 4.49]], "Zn": [[2.53, 2.45, 10.6], [5.73, 6.13, 2.11], [1.46, 0.43, 8.11], [0.61, 5.19, 0.87], [3.03, 4.56, 2.48]]}}, "density": {"method": "The volume that VASP's r²SCAN+rVV10 gave after the learned potential's quench.", "known_error": "It was 4% from the measured density (root mean square) in 45 oxide glasses and dense films.", "g_per_cm3": 6.32}, "thermal_conductivity": {"method": "Calculated by the harmonic theory of Allen and Feldman, in r²SCAN+rVV10 without spin, by our plane-wave PAW DFT code. That relaxed the cell's atoms again at its volume, to 0.003 eV/Å, and found its force constants by perturbation theory, at 500 eV and Γ. They were interpolated to 4×4×4 wavevectors, with the long-ranged forces of the Born charges. A mode's diffusivity sums its couplings to the others by the heat flux, and we gave that sum's delta function a Gaussian's standard deviation of 1 meV, which is four spacings of the lower half of the modes. The modes have Bose–Einstein statistics, and the structure is frozen at every temperature. Anharmonicity, the long free paths of sound waves, any electrons' heat and a film's interfaces are left out.", "known_error": "It usually reads low, and it failed its check on films. For about 55 bulk oxide glasses at room temperature, it gave a median 0.8 of the measured value, and 0.65 to 1.1 for eight in ten. About a quarter of those were measured as diffusivities, which we multiplied by our own heat capacities. For 19 oxide and nitride films the median was 0.8 too, but that range was 0.5 to 1.6, and it predicted the changes between one laboratory's films no better than assuming none. In–Zn and In–Ga–Zn oxides read 0.45 to 0.75, and no oxide of Hf or Zr could be checked. Other temperatures are nearly unchecked, and the cold values can be much lower still, as Si₃N₄'s was at 100 K.", "at_300_k_w_per_m_k": 0.755, "along_x_y_and_z_at_300_k_w_per_m_k": [0.727, 0.767, 0.771], "by_temperature_w_per_m_k": {"100 K": 0.44, "150 K": 0.568, "200 K": 0.655, "250 K": 0.714, "300 K": 0.755, "400 K": 0.805, "500 K": 0.832, "600 K": 0.847}}, "dielectric_response": {"method": "Perturbation theory in r²SCAN+rVV10 by our DFT code, on a shifted 2×2×2 mesh, with the ions' part from the harmonic modes at Γ. One soft mode can dominate that part in a cell.", "known_error": "These weren't themselves checked against measurements. In 356 oxide cells both constants were a median 2% above those of a method in VASP, whose static constant erred by about 25% against measured oxides. That one was 1.6 to 1.8 times too high for five of nine films with much La or Zr, and only 0.4 to 0.6 of the four highest measured constants, those of Nb₂O₅, SrTa₂O₆, LaLuO₃ and a bismuth borate.", "electronic_dielectric_constant": 4.22, "static_dielectric_constant": 14.7, "mean_born_charges_e": {"Ge": 3.44, "In": 3.24, "O": -2.06, "Zn": 2.2}}, "run_times": ["r²SCAN+rVV10 relaxation, perturbation theory with a field and Allen–Feldman sums in our DFT code (96 atoms): 705 s on 16 vCPUs (AMD EPYC)."]}